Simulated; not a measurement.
{"material": "YGa on β-Ga₂O₃(001)", "family": "contacts to zinc oxide and gallium oxide", "design": {"semiconductor": "beta-Ga2O3", "face": "(001)", "contact": "YGa"}, "name": "YGa on β-Ga₂O₃(001)", "semiconductor": "beta-Ga2O3", "semiconductor_face": "(001)", "contact": "YGa", "contact_structure": "relaxed from COD 2310244", "contact_space_group": "Cmcm", "spin": "none, so any magnetic order is left out", "terminating_element": null, "segregated_element": null, "method": "Periodic cells of alternating semiconductor and contact, each with two interfaces and its own orientation of the contact, which takes the strain. The learned potential PET-MAD chose each cell's endings and arrangement. The DFT code then relaxed all but the semiconductor's middle in r²SCAN (PAW, 480 eV). A barrier joins r²SCAN's Fermi level to the bulk's HSE06 band edges through the electrostatic potential in that middle. It and the interface energy are means of the cell's two interfaces. The interface energy is against the bulk semiconductor and the strained contact, whose strain energy is the learned potential's, at the chemical potentials given, which are in the middle of any range that is left free, and against the pure element for any added atoms. That with no reservoir has each cell at the potentials that favour it least, of those that the two crystals allow. A relaxation has settled once its forces are under 0.12 eV/Å and the next step promises under 0.03 eV, or once they are under 0.35 eV/Å and two steps have gained under 0.03 eV.", "check_against_measurements": {"summary": "This method failed its comparison with measurements on such contacts. Against published electron barriers of 28 contacts on ZnO and β-Ga₂O₃, it was 0.57 eV off (root mean square), and 0.28 eV too low on average. The difference between two contacts was 0.75 eV off, which is worse than the 0.25 eV of predicting none, as it makes barriers vary with the metal far more than measured ones do. Compounds and interface energies are unchecked. That comparison came before the search was made to favour stoichiometric faces, and a rerun of most of its cases was still worse than predicting none. The calculated gaps of ZnO and β-Ga₂O₃ are only 2.50 and 4.19 eV, against a measured 3.35 (as quoted in Allen's thesis, University of Canterbury, 2008) and 4.88 (as quoted by Mock et al., Physical Review B 96, 245205, 2017), so hole barriers are probably too low. So these values are this method's, and aren't known to be a real contact's.", "properties": {}}, "notes": ["every interface is clean and at 0 K; the search lets the outer 3 to 4 Å of each crystal mix, which for a reactive metal can take up most or all of the contact, as that may be only 11 Å thick", "the search is short and can miss the lowest arrangement, and the barriers have no image lowering or band bending", "the k-mesh is shifted to leave out the zone's centre, so states at a band's very edge aren't sampled; a negative barrier means that the Fermi level lies in the band, and its size is rough", "in choosing the cells, any more or less O than a stoichiometric face has was priced at whichever end of the semiconductor's range of chemical potentials favours it least"], "caution": "Some of these results are doubtful; see the notes after them.", "electron_barrier_eV": -0.03, "hole_barrier_eV": 4.22, "hse06_band_gap_eV": 4.19, "interface_energy_J_per_m2": -2.61, "interface_energy_with_no_reservoir_J_per_m2": -1.33, "values_are": "means over the cells", "cells_without_a_result": 0, "barrier_standard_error_eV": 0.25, "barrier_standard_error_is": "from the difference between a cell's two interfaces", "chemical_potentials_against_the_elements_eV": {"Ga": -0.78, "O": -2.96, "Y": -0.78}, "cells": [{"contact_face": "(010)", "contact_strains_percent": [6.7, -1.1], "area_angstrom2": 55.9, "formula": "Ga60O81Y19", "electron_barrier_eV": 0.1, "hole_barrier_eV": 4.09, "interface_energy_J_per_m2": -2.93, "rough_electron_barriers_at_the_semiconductors_upper_and_lower_faces_from_the_field_in_its_middle_eV": [-0.61, 0.81], "k_mesh": [4, 4, 1], "largest_force_eV_per_angstrom": 0.104, "relaxation_settled": true, "thickest_mixed_layer_angstrom": 1.3, "contact_atoms": 31, "contact_atoms_over_3.6_angstrom_from_the_semiconductors": 15, "structure_from_the_learned_potential": {"lattice_angstrom": [[-1.519, 6.128, 0.0], [-9.115, 0.0, 0.0], [4.626, -2.668, 38.314]], "species": ["Ga", "Ga", "Ga", "Y", "Y", "Y", "O", "O", "O", "Y", "Y", "Y", "O", "O", "O", "O", "O", "Ga", "Ga", "Ga", "O", "O", "O", "Ga", "Ga", "Ga", "O", "O", "O", "O", "O", "O", "Ga", "Ga", "Ga", "O", "O", "O", "Ga", "Ga", "Ga", "O", "O", "O", "O", "O", "O", "Ga", "Ga", "Ga", "O", "O", "O", "Ga", "Ga", "Ga", "O", "O", "O", "O", "O", "O", "Ga", "Ga", "Ga", "O", "O", "O", "Ga", "Ga", "Ga", "O", "O", "O", "O", "O", "O", "Ga", "Ga", "Ga", "O", "O", "O", "Ga", "Ga", "Ga", "O", "O", "O", "O", "O", "O", "Ga", "Ga", "Ga", "O", "O", "O", "Ga", "Ga", "Ga", "O", "O", "O", "O", "O", "O", "Ga", "Ga", "Ga", "O", "O", "O", "Ga", "Ga", "Ga", "O", "O", "O", "O", "O", "O", "Ga", "Ga", "Ga", "O", "O", "Ga", "O", "Ga", "Ga", "O", "O", "O", "O", "O", "Y", "Y", "Y", "Y", "O", "O", "Y", "Y", "Y", "Ga", "Ga", "Ga", "Ga", "Ga", "Ga", "Y", "Y", "Y", "Y", "Y", "Y", "Ga", "Ga", "Ga"], "cartesian_positions_angstrom": [[-2.903, 0.465, -16.23], [-6.351, 2.989, -15.615], [-10.104, 4.396, -15.54], [-7.309, 6.03, -15.051], [-9.221, 1.384, -14.759], [-3.452, 2.696, -14.104], [-1.892, 1.302, -13.564], [-7.469, 0.615, -13.617], [-4.629, 0.917, -13.5], [-9.282, 4.892, -12.399], [-4.559, 5.924, -12.284], [-6.257, 1.892, -12.256], [-4.547, 3.624, -12.135], [-7.672, 3.61, -11.899], [-7.463, 0.248, -10.834], [-4.538, 0.232, -10.748], [-1.606, 0.045, -10.699], [-1.546, 3.41, -10.427], [-4.48, 3.418, -10.181], [-7.709, 3.296, -10.022], [-6.056, 2.392, -10.016], [-3.022, 2.381, -9.9], [-9.194, 2.275, -9.813], [-9.162, 0.401, -9.562], [-6.037, 0.416, -9.476], [-3.036, 0.521, -9.397], [-4.603, 4.695, -8.858], [-1.51, 4.707, -8.841], [-7.597, 4.682, -8.843], [-7.558, 0.626, -8.159], [-4.568, 0.627, -8.103], [-1.552, 0.609, -8.086], [-3.015, 4.846, -7.429], [-9.144, 4.852, -7.424], [-6.077, 4.832, -7.388], [-6.089, 2.917, -7.178], [-3.04, 2.939, -7.138], [-9.103, 2.941, -7.113], [-7.601, 1.924, -6.801], [-1.513, 1.965, -6.798], [-4.561, 1.972, -6.783], [-1.518, 5.226, -6.262], [-7.602, 5.205, -6.278], [-4.554, 5.182, -6.278], [-7.591, 1.476, -5.038], [-4.56, 1.481, -5.035], [-1.522, 1.486, -5.037], [-1.519, 4.751, -4.484], [-7.596, 4.751, -4.484], [-4.557, 4.751, -4.484], [-9.115, 3.757, -4.196], [-6.076, 3.757, -4.196], [-3.038, 3.757, -4.196], [-9.115, 1.848, -3.866], [-6.076, 1.848, -3.866], [-3.038, 1.848, -3.866], [-1.519, 6.085, -3.178], [-7.596, 6.085, -3.178], [-4.557, 6.085, -3.178], [-7.596, 2.013, -2.462], [-4.557, 2.013, -2.462], [-1.519, 2.013, -2.462], [-7.596, 0.123, -1.775], [-4.557, 0.123, -1.775], [-1.519, 0.123, -1.775], [-9.115, 4.341, -1.445], [-6.076, 4.341, -1.445], [-3.038, 4.341, -1.445], [-7.596, 3.348, -1.156], [-4.557, 3.348, -1.156], [-1.519, 3.348, -1.156], [-9.115, 0.476, -0.616], [-6.076, 0.476, -0.616], [-3.038, 0.476, -0.616], [-7.596, 2.88, 0.616], [-4.557, 2.88, 0.616], [-1.519, 2.88, 0.616], [-9.115, 0.008, 1.156], [-6.076, 0.008, 1.156], [-3.038, 0.008, 1.156], [-9.115, 5.143, 1.445], [-6.076, 5.143, 1.445], [-3.038, 5.143, 1.445], [-9.115, 3.233, 1.775], [-6.076, 3.233, 1.775], [-3.038, 3.233, 1.775], [-9.115, 1.343, 2.462], [-6.076, 1.343, 2.462], [-3.038, 1.343, 2.462], [-7.596, 3.399, 3.178], [-4.557, 3.399, 3.178], [-1.519, 3.399, 3.178], [-7.596, 1.509, 3.866], [-4.557, 1.509, 3.866], [-1.519, 1.509, 3.866], [-9.115, 5.727, 4.196], [-6.076, 5.727, 4.196], [-3.038, 5.727, 4.196], [-7.596, 4.734, 4.484], [-4.557, 4.734, 4.484], [-1.519, 4.734, 4.484], [-9.111, 1.885, 5.046], [-6.079, 1.865, 5.063], [-3.038, 1.881, 5.055], [-7.602, 4.308, 6.291], [-4.567, 4.298, 6.292], [-1.503, 4.278, 6.287], [-6.087, 1.379, 6.806], [-9.105, 1.413, 6.787], [-3.028, 1.391, 6.796], [-1.503, 0.418, 7.148], [-7.608, 0.425, 7.219], [-4.552, 0.443, 7.211], [-6.097, 4.663, 7.41], [-3.023, 4.638, 7.383], [-9.106, 4.636, 7.44], [-6.096, 2.748, 8.116], [-9.099, 2.726, 8.139], [-3.026, 2.745, 8.137], [-7.585, 4.813, 8.897], [-4.529, 4.76, 8.867], [-1.487, 4.762, 8.889], [-4.595, 2.895, 9.365], [-7.569, 2.961, 9.515], [-1.505, 2.836, 9.474], [-1.551, 0.952, 9.823], [-7.522, 1.069, 10.017], [-9.088, 0.075, 10.028], [-4.468, 1.057, 9.947], [-4.514, 6.024, 10.187], [-7.555, 6.002, 10.448], [-9.125, 3.014, 10.784], [-5.963, 3.198, 10.802], [-2.892, 3.179, 10.911], [-10.577, 5.966, 11.9], [-4.714, 5.935, 12.064], [-7.832, 1.614, 12.43], [-4.177, 1.825, 12.101], [-10.437, 3.919, 12.355], [-6.306, 4.512, 12.729], [-5.886, 2.357, 13.302], [-8.374, 3.683, 13.225], [-3.37, 6.143, 14.91], [-5.435, 1.983, 15.358], [-8.807, 4.092, 15.299], [-2.572, 3.063, 15.263], [-8.195, 0.937, 15.73], [-6.082, 5.17, 15.772], [-7.907, 6.113, 17.444], [-0.892, 2.009, 17.188], [-4.255, 4.1, 17.219], [-1.578, 5.096, 18.018], [-3.551, 0.993, 18.015], [-7.158, 3.065, 18.087], [-7.858, 6.138, 20.412], [-0.838, 1.949, 20.266], [-4.341, 4.105, 20.301], [-1.642, 5.228, 21.058], [-3.594, 1.022, 21.126], [-6.96, 2.963, 21.056]]}, "structure_relaxed_in_r2scan": {"lattice_angstrom": [[-1.519, 6.128, 0.0], [-9.115, 0.0, 0.0], [4.678, -2.687, 38.341]], "species": ["Ga", "Ga", "Ga", "Y", "Y", "Y", "O", "O", "O", "Y", "Y", "Y", "O", "O", "O", "O", "O", "Ga", "Ga", "Ga", "O", "O", "O", "Ga", "Ga", "Ga", "O", "O", "O", "O", "O", "O", "Ga", "Ga", "Ga", "O", "O", "O", "Ga", "Ga", "Ga", "O", "O", "O", "O", "O", "O", "Ga", "Ga", "Ga", "O", "O", "O", "Ga", "Ga", "Ga", "O", "O", "O", "O", "O", "O", "Ga", "Ga", "Ga", "O", "O", "O", "Ga", "Ga", "Ga", "O", "O", "O", "O", "O", "O", "Ga", "Ga", "Ga", "O", "O", "O", "Ga", "Ga", "Ga", "O", "O", "O", "O", "O", "O", "Ga", "Ga", "Ga", "O", "O", "O", "Ga", "Ga", "Ga", "O", "O", "O", "O", "O", "O", "Ga", "Ga", "Ga", "O", "O", "O", "Ga", "Ga", "Ga", "O", "O", "O", "O", "O", "O", "Ga", "Ga", "Ga", "O", "O", "Ga", "O", "Ga", "Ga", "O", "O", "O", "O", "O", "Y", "Y", "Y", "Y", "O", "O", "Y", "Y", "Y", "Ga", "Ga", "Ga", "Ga", "Ga", "Ga", "Y", "Y", "Y", "Y", "Y", "Y", "Ga", "Ga", "Ga"], "cartesian_positions_angstrom": [[-2.971, 0.47, -16.242], [-6.393, 3.042, -15.548], [-10.221, 4.405, -15.516], [-7.312, 6.023, -15.037], [-9.265, 1.404, -14.763], [-3.455, 2.732, -14.134], [-1.881, 1.401, -13.492], [-7.487, 0.614, -13.635], [-4.647, 0.936, -13.472], [-9.327, 4.899, -12.42], [-4.542, 5.974, -12.314], [-6.3, 1.989, -12.351], [-4.54, 3.664, -12.122], [-7.718, 3.654, -11.845], [-7.49, 0.228, -10.808], [-4.501, 0.188, -10.702], [-1.602, 0.053, -10.682], [-1.527, 3.381, -10.382], [-4.472, 3.416, -10.208], [-7.7, 3.289, -10.006], [-6.049, 2.38, -10.049], [-3.024, 2.378, -9.855], [-9.174, 2.262, -9.746], [-9.142, 0.382, -9.602], [-6.024, 0.416, -9.511], [-3.03, 0.508, -9.402], [-4.585, 4.668, -8.832], [-1.502, 4.714, -8.792], [-7.587, 4.679, -8.816], [-7.527, 0.625, -8.136], [-4.566, 0.623, -8.083], [-1.563, 0.606, -8.062], [-3.013, 4.854, -7.436], [-9.135, 4.87, -7.425], [-6.071, 4.842, -7.404], [-6.084, 2.927, -7.138], [-3.034, 2.953, -7.074], [-9.1, 2.955, -7.054], [-7.597, 1.927, -6.807], [-1.508, 1.964, -6.804], [-4.555, 1.972, -6.791], [-1.514, 5.244, -6.239], [-7.593, 5.206, -6.257], [-4.556, 5.185, -6.26], [-7.59, 1.493, -5.018], [-4.56, 1.497, -5.018], [-1.521, 1.5, -5.016], [-1.519, 4.751, -4.484], [-7.596, 4.751, -4.484], [-4.557, 4.751, -4.484], [-9.115, 3.757, -4.196], [-6.076, 3.757, -4.196], [-3.038, 3.757, -4.196], [-9.115, 1.848, -3.866], [-6.076, 1.848, -3.866], [-3.038, 1.848, -3.866], [-1.519, 6.085, -3.178], [-7.596, 6.085, -3.178], [-4.557, 6.085, -3.178], [-7.596, 2.013, -2.462], [-4.557, 2.013, -2.462], [-1.519, 2.013, -2.462], [-7.596, 0.123, -1.775], [-4.557, 0.123, -1.775], [-1.519, 0.123, -1.775], [-9.115, 4.341, -1.445], [-6.076, 4.341, -1.445], [-3.038, 4.341, -1.445], [-7.596, 3.348, -1.156], [-4.557, 3.348, -1.156], [-1.519, 3.348, -1.156], [-9.115, 0.476, -0.616], [-6.076, 0.476, -0.616], [-3.038, 0.476, -0.616], [-7.596, 2.88, 0.616], [-4.557, 2.88, 0.616], [-1.519, 2.88, 0.616], [-9.115, 0.008, 1.156], [-6.076, 0.008, 1.156], [-3.038, 0.008, 1.156], [-9.115, 5.143, 1.445], [-6.076, 5.143, 1.445], [-3.038, 5.143, 1.445], [-9.115, 3.233, 1.775], [-6.076, 3.233, 1.775], [-3.038, 3.233, 1.775], [-9.115, 1.343, 2.462], [-6.076, 1.343, 2.462], [-3.038, 1.343, 2.462], [-7.596, 3.399, 3.178], [-4.557, 3.399, 3.178], [-1.519, 3.399, 3.178], [-7.596, 1.509, 3.866], [-4.557, 1.509, 3.866], [-1.519, 1.509, 3.866], [-9.115, 5.727, 4.196], [-6.076, 5.727, 4.196], [-3.038, 5.727, 4.196], [-7.596, 4.734, 4.484], [-4.557, 4.734, 4.484], [-1.519, 4.734, 4.484], [-9.111, 1.873, 5.02], [-6.076, 1.851, 5.044], [-3.04, 1.869, 5.033], [-7.596, 4.296, 6.267], [-4.56, 4.299, 6.272], [-1.504, 4.287, 6.268], [-6.079, 1.401, 6.823], [-9.104, 1.424, 6.785], [-3.032, 1.402, 6.8], [-1.506, 0.423, 7.08], [-7.602, 0.427, 7.151], [-4.549, 0.431, 7.157], [-6.096, 4.645, 7.421], [-3.02, 4.648, 7.394], [-9.097, 4.637, 7.447], [-6.064, 2.76, 8.107], [-9.113, 2.743, 8.097], [-3.029, 2.753, 8.114], [-7.591, 4.818, 8.86], [-4.515, 4.786, 8.826], [-1.505, 4.801, 8.846], [-4.57, 2.927, 9.435], [-7.557, 2.981, 9.583], [-1.51, 2.854, 9.455], [-1.554, 0.964, 9.776], [-7.514, 1.087, 9.975], [-9.079, 0.115, 10.023], [-4.498, 1.07, 9.96], [-4.531, 6.051, 10.151], [-7.578, 6.035, 10.432], [-9.164, 3.072, 10.715], [-5.971, 3.288, 10.744], [-2.94, 3.169, 10.847], [-10.597, 5.945, 11.849], [-4.746, 5.877, 11.985], [-7.904, 1.503, 12.714], [-4.088, 1.778, 12.196], [-10.421, 3.91, 12.343], [-6.314, 4.442, 12.73], [-5.888, 2.278, 13.253], [-8.378, 3.625, 13.21], [-3.369, 6.104, 14.974], [-5.434, 1.962, 15.362], [-8.821, 4.043, 15.313], [-2.58, 3.031, 15.18], [-8.182, 0.894, 15.717], [-6.092, 5.139, 15.752], [-7.904, 6.08, 17.448], [-0.908, 1.972, 17.207], [-4.286, 4.069, 17.271], [-1.589, 5.1, 18.058], [-3.562, 0.932, 18.065], [-7.165, 3.048, 18.12], [-7.847, 6.112, 20.405], [-0.874, 1.929, 20.288], [-4.367, 4.084, 20.292], [-1.688, 5.213, 21.064], [-3.608, 1.004, 21.235], [-6.963, 2.946, 21.06]]}}, {"contact_face": "(010)", "contact_strains_percent": [6.2, -0.6], "area_angstrom2": 74.5, "formula": "Ga79O105Y24", "electron_barrier_eV": -0.12, "hole_barrier_eV": 4.31, "interface_energy_J_per_m2": -2.48, "rough_electron_barriers_at_the_semiconductors_upper_and_lower_faces_from_the_field_in_its_middle_eV": [-0.33, 0.09], "k_mesh": [4, 2, 1], "largest_force_eV_per_angstrom": 0.085, "relaxation_settled": true, "thickest_mixed_layer_angstrom": 2.6, "contact_atoms": 40, "contact_atoms_over_3.6_angstrom_from_the_semiconductors": 18, "structure_from_the_learned_potential": {"lattice_angstrom": [[-6.077, 0.0, 0.0], [0.0, -12.256, 0.0], [-2.929, 3.98, 37.724]], "species": ["Ga", "Ga", "Ga", "Ga", "Y", "Y", "Y", "Y", "O", "O", "Y", "Y", "Y", "O", "Y", "O", "O", "O", "O", "O", "O", "O", "Ga", "Ga", "Ga", "Ga", "O", "O", "O", "O", "Ga", "Ga", "Ga", "Ga", "O", "O", "O", "O", "O", "O", "O", "O", "Ga", "Ga", "Ga", "Ga", "O", "O", "O", "O", "Ga", "Ga", "Ga", "Ga", "O", "O", "O", "O", "O", "O", "O", "O", "Ga", "Ga", "Ga", "Ga", "O", "O", "O", "O", "Ga", "Ga", "Ga", "Ga", "O", "O", "O", "O", "O", "O", "O", "O", "Ga", "Ga", "Ga", "Ga", "O", "O", "O", "O", "Ga", "Ga", "Ga", "Ga", "O", "O", "O", "O", "O", "O", "O", "O", "Ga", "Ga", "Ga", "Ga", "O", "O", "O", "O", "Ga", "Ga", "Ga", "Ga", "O", "O", "O", "O", "O", "O", "O", "O", "Ga", "Ga", "Ga", "Ga", "O", "O", "O", "O", "Ga", "Ga", "Ga", "Ga", "O", "O", "O", "O", "O", "O", "O", "O", "Ga", "Ga", "Ga", "Ga", "O", "O", "O", "O", "Ga", "Ga", "Ga", "Ga", "O", "O", "O", "O", "O", "O", "O", "O", "Ga", "Ga", "Ga", "Ga", "Ga", "O", "Ga", "O", "O", "Y", "O", "O", "O", "Y", "Y", "O", "Y", "Ga", "O", "O", "O", "O", "Y", "Y", "Y", "Y", "Ga", "Ga", "Ga", "Ga", "Ga", "Ga", "Ga", "Ga", "Y", "Y", "Y", "Y", "Y", "Y", "Y", "Y", "Ga", "Ga", "Ga", "Ga"], "cartesian_positions_angstrom": [[-4.228, -1.203, -15.544], [-1.148, -10.158, -15.499], [-4.137, -7.118, -15.202], [-1.129, -4.217, -15.194], [-4.169, -4.01, -14.604], [-1.273, -0.832, -14.452], [-1.096, -7.502, -14.325], [-4.258, -10.385, -14.202], [-5.805, -11.866, -13.321], [-2.78, -11.744, -13.158], [-4.272, -1.003, -12.414], [-3.961, -7.02, -12.251], [-1.143, -10.639, -12.213], [-4.842, -9.025, -12.222], [-1.146, -4.342, -12.165], [-1.853, -8.299, -12.124], [-2.82, -2.711, -12.004], [-5.879, -2.571, -11.938], [-5.659, -5.838, -11.207], [-2.74, -5.79, -10.827], [-1.493, -12.198, -10.659], [-4.584, -12.16, -10.59], [-4.674, -9.152, -10.315], [-1.687, -8.627, -10.27], [-2.892, -2.78, -10.133], [-5.855, -2.686, -10.088], [-0.258, -9.885, -10.091], [-3.021, -9.92, -10.082], [-1.311, -3.771, -9.903], [-4.403, -3.747, -9.736], [-4.538, -5.641, -9.632], [-3.004, -11.831, -9.518], [-0.04, -11.856, -9.455], [-1.572, -5.604, -9.326], [-4.516, -7.594, -9.177], [-1.493, -7.491, -8.874], [-2.991, -1.467, -8.832], [-6.046, -1.456, -8.761], [-6.043, -5.53, -8.201], [-4.55, -11.614, -8.113], [-3.081, -5.529, -8.112], [-1.518, -11.641, -8.094], [-6.07, -7.423, -7.445], [-3.036, -7.416, -7.416], [-4.555, -1.258, -7.38], [-1.522, -1.29, -7.387], [-6.056, -9.318, -7.259], [-1.532, -3.24, -7.194], [-3.024, -9.309, -7.24], [-4.574, -3.182, -7.097], [-1.503, -10.284, -6.816], [-6.077, -4.184, -6.798], [-4.539, -10.287, -6.808], [-3.066, -4.164, -6.771], [-4.562, -7.092, -6.33], [-3.036, -0.929, -6.27], [-1.506, -7.066, -6.302], [-0.01, -0.916, -6.261], [-4.555, -10.744, -5.058], [-3.04, -4.68, -5.041], [-1.517, -10.734, -5.062], [-0.003, -4.68, -5.056], [-4.557, -7.505, -4.484], [-3.038, -1.377, -4.484], [-1.519, -7.505, -4.484], [0.0, -1.377, -4.484], [-4.557, -2.371, -4.196], [-3.038, -8.498, -4.196], [-1.519, -2.371, -4.196], [0.0, -8.498, -4.196], [-4.557, -4.28, -3.866], [-3.038, -10.408, -3.866], [-1.519, -4.28, -3.866], [0.0, -10.408, -3.866], [-4.557, -6.171, -3.178], [-3.038, -0.043, -3.178], [-1.519, -6.171, -3.178], [0.0, -0.043, -3.178], [-4.557, -10.242, -2.462], [-3.038, -4.115, -2.462], [-1.519, -10.242, -2.462], [0.0, -4.115, -2.462], [-4.557, -12.133, -1.775], [-3.038, -6.005, -1.775], [-1.519, -12.133, -1.775], [0.0, -6.005, -1.775], [-4.557, -1.787, -1.445], [-3.038, -7.915, -1.445], [-1.519, -1.787, -1.445], [0.0, -7.915, -1.445], [-4.557, -8.908, -1.156], [-3.038, -2.78, -1.156], [-1.519, -8.908, -1.156], [0.0, -2.78, -1.156], [-4.557, -5.652, -0.616], [-3.038, -11.78, -0.616], [-1.519, -5.652, -0.616], [0.0, -11.78, -0.616], [-4.557, -9.376, 0.616], [-3.038, -3.248, 0.616], [-1.519, -9.376, 0.616], [0.0, -3.248, 0.616], [-4.557, -6.119, 1.156], [-3.038, -12.247, 1.156], [-1.519, -6.119, 1.156], [0.0, -12.247, 1.156], [-4.557, -0.985, 1.445], [-3.038, -7.113, 1.445], [-1.519, -0.985, 1.445], [0.0, -7.113, 1.445], [-4.557, -2.894, 1.775], [-3.038, -9.022, 1.775], [-1.519, -2.894, 1.775], [0.0, -9.022, 1.775], [-4.557, -4.785, 2.462], [-3.038, -10.913, 2.462], [-1.519, -4.785, 2.462], [0.0, -10.913, 2.462], [-4.557, -8.857, 3.178], [-3.038, -2.729, 3.178], [-1.519, -8.857, 3.178], [0.0, -2.729, 3.178], [-4.557, -10.747, 3.866], [-3.038, -4.619, 3.866], [-1.519, -10.747, 3.866], [0.0, -4.619, 3.866], [-4.557, -0.401, 4.196], [-3.038, -6.529, 4.196], [-1.519, -0.401, 4.196], [0.0, -6.529, 4.196], [-4.557, -7.522, 4.484], [-3.038, -1.394, 4.484], [-1.519, -7.522, 4.484], [0.0, -1.394, 4.484], [-4.545, -4.267, 5.061], [-3.04, -10.396, 5.06], [-1.523, -4.269, 5.07], [-0.006, -10.343, 5.047], [-4.58, -7.892, 6.328], [-3.044, -1.837, 6.289], [-1.455, -7.895, 6.332], [-0.025, -1.889, 6.248], [-0.041, -10.826, 6.758], [-4.52, -4.74, 6.795], [-1.507, -4.738, 6.808], [-3.065, -10.846, 6.814], [-4.597, -11.834, 7.183], [-1.541, -11.837, 7.206], [-6.051, -5.579, 7.307], [-3.013, -5.627, 7.388], [-4.594, -1.489, 7.349], [-1.513, -1.48, 7.38], [-2.997, -7.664, 7.475], [-6.035, -7.428, 7.57], [-4.584, -3.345, 8.083], [-3.055, -9.556, 8.108], [-1.489, -3.364, 8.146], [-0.03, -9.992, 8.469], [-6.057, -1.196, 8.746], [-4.475, -7.47, 8.875], [-1.453, -7.449, 8.896], [-3.021, -1.397, 8.904], [-3.057, -3.302, 9.178], [-6.024, -11.73, 9.438], [-4.369, -9.326, 9.491], [-0.004, -3.038, 9.656], [-1.235, -9.042, 9.877], [-4.4, -11.272, 10.195], [-3.041, -0.228, 10.34], [-1.409, -11.583, 10.529], [-3.308, -4.298, 10.645], [-3.145, -6.549, 10.676], [-2.876, -8.902, 10.744], [-5.751, -9.061, 10.838], [-3.062, -1.197, 11.912], [-4.285, -3.046, 12.353], [-4.267, -9.364, 12.51], [-4.052, -7.12, 12.528], [-1.19, -0.106, 12.708], [-0.987, -5.951, 12.819], [-5.603, -4.631, 13.17], [-5.755, -10.862, 13.274], [-5.775, -1.655, 13.267], [-2.712, -10.798, 13.385], [-4.325, 0.069, 14.475], [-4.218, -6.134, 14.436], [-0.674, -3.252, 14.632], [-1.154, -9.713, 14.693], [-1.079, -6.366, 15.495], [-3.814, -3.198, 15.54], [-4.193, -9.236, 15.74], [-1.125, -0.226, 15.848], [-2.635, -10.862, 17.172], [-5.671, -7.776, 17.134], [-2.493, -4.762, 17.084], [-5.532, -1.727, 17.112], [-5.623, -10.886, 17.812], [-2.577, -7.759, 17.758], [-5.54, -4.764, 17.749], [-2.574, -1.742, 17.842], [-2.666, -10.94, 20.185], [-5.63, -7.785, 20.184], [-2.468, -4.704, 20.197], [-5.548, -1.715, 20.211], [-5.59, -10.969, 20.829], [-2.583, -7.81, 20.82], [-5.588, -4.674, 20.868], [-2.529, -1.703, 20.951]]}, "structure_relaxed_in_r2scan": {"lattice_angstrom": [[-6.077, 0.0, 0.0], [0.0, -12.256, 0.0], [-2.863, 3.994, 37.816]], "species": ["Ga", "Ga", "Ga", "Ga", "Y", "Y", "Y", "Y", "O", "O", "Y", "Y", "Y", "O", "Y", "O", "O", "O", "O", "O", "O", "O", "Ga", "Ga", "Ga", "Ga", "O", "O", "O", "O", "Ga", "Ga", "Ga", "Ga", "O", "O", "O", "O", "O", "O", "O", "O", "Ga", "Ga", "Ga", "Ga", "O", "O", "O", "O", "Ga", "Ga", "Ga", "Ga", "O", "O", "O", "O", "O", "O", "O", "O", "Ga", "Ga", "Ga", "Ga", "O", "O", "O", "O", "Ga", "Ga", "Ga", "Ga", "O", "O", "O", "O", "O", "O", "O", "O", "Ga", "Ga", "Ga", "Ga", "O", "O", "O", "O", "Ga", "Ga", "Ga", "Ga", "O", "O", "O", "O", "O", "O", "O", "O", "Ga", "Ga", "Ga", "Ga", "O", "O", "O", "O", "Ga", "Ga", "Ga", "Ga", "O", "O", "O", "O", "O", "O", "O", "O", "Ga", "Ga", "Ga", "Ga", "O", "O", "O", "O", "Ga", "Ga", "Ga", "Ga", "O", "O", "O", "O", "O", "O", "O", "O", "Ga", "Ga", "Ga", "Ga", "O", "O", "O", "O", "Ga", "Ga", "Ga", "Ga", "O", "O", "O", "O", "O", "O", "O", "O", "Ga", "Ga", "Ga", "Ga", "Ga", "O", "Ga", "O", "O", "Y", "O", "O", "O", "Y", "Y", "O", "Y", "Ga", "O", "O", "O", "O", "Y", "Y", "Y", "Y", "Ga", "Ga", "Ga", "Ga", "Ga", "Ga", "Ga", "Ga", "Y", "Y", "Y", "Y", "Y", "Y", "Y", "Y", "Ga", "Ga", "Ga", "Ga"], "cartesian_positions_angstrom": [[-4.28, -1.197, -15.558], [-1.221, -10.141, -15.501], [-4.228, -7.207, -15.252], [-1.263, -4.166, -15.22], [-4.303, -4.036, -14.646], [-1.32, -0.816, -14.54], [-1.203, -7.481, -14.278], [-4.264, -10.406, -14.336], [-5.827, -11.87, -13.339], [-2.804, -11.738, -13.157], [-4.299, -0.991, -12.456], [-4.176, -6.926, -12.271], [-1.154, -10.644, -12.269], [-4.874, -8.933, -12.136], [-1.209, -4.242, -12.23], [-1.844, -8.314, -12.112], [-2.852, -2.669, -11.947], [-5.881, -2.575, -11.894], [-5.932, -5.865, -10.832], [-2.89, -5.824, -10.795], [-1.511, -12.176, -10.642], [-4.594, -12.177, -10.578], [-4.684, -9.102, -10.273], [-1.684, -8.659, -10.283], [-2.926, -2.777, -10.102], [-5.902, -2.716, -10.064], [-0.248, -9.898, -10.06], [-3.052, -9.903, -10.014], [-1.364, -3.773, -9.881], [-4.431, -3.733, -9.681], [-4.476, -5.628, -9.528], [-3.02, -11.817, -9.533], [-0.047, -11.847, -9.471], [-1.404, -5.688, -9.525], [-4.538, -7.61, -9.008], [-1.496, -7.52, -8.873], [-3.002, -1.456, -8.79], [-6.057, -1.454, -8.743], [-6.028, -5.528, -8.116], [-4.554, -11.615, -8.09], [-3.013, -5.532, -8.113], [-1.516, -11.64, -8.07], [-6.039, -7.412, -7.451], [-3.018, -7.401, -7.44], [-4.547, -1.259, -7.392], [-1.52, -1.272, -7.387], [-6.05, -9.312, -7.185], [-1.52, -3.204, -7.109], [-3.016, -9.302, -7.162], [-4.556, -3.175, -7.028], [-1.497, -10.281, -6.812], [-6.072, -4.183, -6.795], [-4.532, -10.285, -6.804], [-3.043, -4.188, -6.799], [-4.537, -7.081, -6.292], [-3.036, -0.905, -6.246], [-1.491, -7.08, -6.284], [0.001, -0.904, -6.243], [-4.554, -10.738, -5.031], [-3.036, -4.656, -5.024], [-1.515, -10.733, -5.035], [-0.001, -4.655, -5.024], [-4.557, -7.505, -4.484], [-3.038, -1.377, -4.484], [-1.519, -7.505, -4.484], [0.0, -1.377, -4.484], [-4.557, -2.371, -4.196], [-3.038, -8.498, -4.196], [-1.519, -2.371, -4.196], [0.0, -8.498, -4.196], [-4.557, -4.28, -3.866], [-3.038, -10.408, -3.866], [-1.519, -4.28, -3.866], [0.0, -10.408, -3.866], [-4.557, -6.171, -3.178], [-3.038, -0.043, -3.178], [-1.519, -6.171, -3.178], [0.0, -0.043, -3.178], [-4.557, -10.242, -2.462], [-3.038, -4.115, -2.462], [-1.519, -10.242, -2.462], [0.0, -4.115, -2.462], [-4.557, -12.133, -1.775], [-3.038, -6.005, -1.775], [-1.519, -12.133, -1.775], [0.0, -6.005, -1.775], [-4.557, -1.787, -1.445], [-3.038, -7.915, -1.445], [-1.519, -1.787, -1.445], [0.0, -7.915, -1.445], [-4.557, -8.908, -1.156], [-3.038, -2.78, -1.156], [-1.519, -8.908, -1.156], [0.0, -2.78, -1.156], [-4.557, -5.652, -0.616], [-3.038, -11.78, -0.616], [-1.519, -5.652, -0.616], [0.0, -11.78, -0.616], [-4.557, -9.376, 0.616], [-3.038, -3.248, 0.616], [-1.519, -9.376, 0.616], [0.0, -3.248, 0.616], [-4.557, -6.119, 1.156], [-3.038, -12.247, 1.156], [-1.519, -6.119, 1.156], [0.0, -12.247, 1.156], [-4.557, -0.985, 1.445], [-3.038, -7.113, 1.445], [-1.519, -0.985, 1.445], [0.0, -7.113, 1.445], [-4.557, -2.894, 1.775], [-3.038, -9.022, 1.775], [-1.519, -2.894, 1.775], [0.0, -9.022, 1.775], [-4.557, -4.785, 2.462], [-3.038, -10.913, 2.462], [-1.519, -4.785, 2.462], [0.0, -10.913, 2.462], [-4.557, -8.857, 3.178], [-3.038, -2.729, 3.178], [-1.519, -8.857, 3.178], [0.0, -2.729, 3.178], [-4.557, -10.747, 3.866], [-3.038, -4.619, 3.866], [-1.519, -10.747, 3.866], [0.0, -4.619, 3.866], [-4.557, -0.401, 4.196], [-3.038, -6.529, 4.196], [-1.519, -0.401, 4.196], [0.0, -6.529, 4.196], [-4.557, -7.522, 4.484], [-3.038, -1.394, 4.484], [-1.519, -7.522, 4.484], [0.0, -1.394, 4.484], [-4.546, -4.276, 5.036], [-3.041, -10.399, 5.025], [-1.52, -4.279, 5.042], [-0.006, -10.368, 5.024], [-4.572, -7.909, 6.3], [-3.047, -1.852, 6.27], [-1.447, -7.92, 6.302], [-0.027, -1.9, 6.235], [-0.049, -10.818, 6.769], [-4.511, -4.732, 6.796], [-1.504, -4.73, 6.805], [-3.075, -10.858, 6.795], [-4.601, -11.849, 7.106], [-1.552, -11.85, 7.127], [-6.045, -5.591, 7.25], [-3.005, -5.65, 7.316], [-4.598, -1.49, 7.356], [-1.514, -1.48, 7.386], [-2.976, -7.686, 7.484], [-6.007, -7.434, 7.567], [-4.583, -3.346, 8.073], [-3.078, -9.572, 8.072], [-1.505, -3.369, 8.13], [-0.032, -10.046, 8.493], [-6.058, -1.186, 8.736], [-4.448, -7.48, 8.842], [-1.41, -7.487, 8.847], [-3.022, -1.39, 8.874], [-3.062, -3.28, 9.192], [-5.997, -11.738, 9.488], [-4.324, -9.333, 9.512], [-0.014, -3.092, 9.669], [-1.187, -9.016, 9.921], [-4.354, -11.294, 10.18], [-2.997, -0.246, 10.356], [-1.38, -11.595, 10.558], [-3.391, -4.278, 10.622], [-3.165, -6.526, 10.776], [-2.845, -8.897, 10.736], [-5.69, -9.053, 10.832], [-2.986, -1.275, 11.866], [-4.207, -3.081, 12.465], [-4.246, -9.374, 12.576], [-4.048, -7.15, 12.55], [-1.17, -0.125, 12.77], [-1.119, -5.873, 12.966], [-5.623, -4.617, 13.163], [-5.755, -10.86, 13.268], [-5.718, -1.654, 13.292], [-2.715, -10.833, 13.411], [-4.327, 0.068, 14.543], [-4.263, -6.118, 14.442], [-0.701, -3.247, 14.644], [-1.133, -9.699, 14.716], [-1.094, -6.348, 15.558], [-3.866, -3.193, 15.609], [-4.211, -9.203, 15.709], [-1.136, -0.225, 15.837], [-2.641, -10.845, 17.203], [-5.676, -7.753, 17.198], [-2.504, -4.75, 17.14], [-5.568, -1.696, 17.177], [-5.627, -10.871, 17.796], [-2.592, -7.78, 17.75], [-5.556, -4.726, 17.751], [-2.598, -1.727, 17.851], [-2.699, -10.903, 20.225], [-5.634, -7.757, 20.236], [-2.482, -4.708, 20.228], [-5.569, -1.728, 20.243], [-5.665, -10.976, 20.822], [-2.581, -7.785, 20.871], [-5.578, -4.678, 20.903], [-2.572, -1.713, 21.038]]}}, {"contact_face": "(110)", "contact_strains_percent": [4.1, 0.5], "area_angstrom2": 74.5, "formula": "Ga82O107Y24", "electron_barrier_eV": -0.07, "hole_barrier_eV": 4.26, "interface_energy_J_per_m2": -2.41, "rough_electron_barriers_at_the_semiconductors_upper_and_lower_faces_from_the_field_in_its_middle_eV": [0.02, -0.17], "k_mesh": [4, 2, 1], "largest_force_eV_per_angstrom": 0.058, "relaxation_settled": true, "thickest_mixed_layer_angstrom": 1.3, "contact_atoms": 42, "contact_atoms_over_3.6_angstrom_from_the_semiconductors": 16, "structure_from_the_learned_potential": {"lattice_angstrom": [[-6.077, 0.0, 0.0], [0.0, -12.256, 0.0], [-0.617, -4.215, 37.076]], "species": ["Ga", "Ga", "Ga", "Ga", "Ga", "Ga", "O", "O", "Y", "Y", "Y", "Y", "Y", "Y", "O", "O", "O", "O", "O", "O", "O", "Ga", "Ga", "Ga", "O", "Ga", "O", "O", "O", "Ga", "Ga", "Ga", "Ga", "O", "O", "O", "O", "O", "O", "O", "O", "Ga", "Ga", "Ga", "Ga", "O", "O", "O", "O", "Ga", "Ga", "Ga", "Ga", "O", "O", "O", "O", "O", "O", "O", "O", "Ga", "Ga", "Ga", "Ga", "O", "O", "O", "O", "Ga", "Ga", "Ga", "Ga", "O", "O", "O", "O", "O", "O", "O", "O", "Ga", "Ga", "Ga", "Ga", "O", "O", "O", "O", "Ga", "Ga", "Ga", "Ga", "O", "O", "O", "O", "O", "O", "O", "O", "Ga", "Ga", "Ga", "Ga", "O", "O", "O", "O", "Ga", "Ga", "Ga", "Ga", "O", "O", "O", "O", "O", "O", "O", "O", "Ga", "Ga", "Ga", "Ga", "O", "O", "O", "O", "Ga", "Ga", "Ga", "Ga", "O", "O", "O", "O", "O", "O", "O", "O", "Ga", "Ga", "Ga", "Ga", "O", "O", "O", "O", "Ga", "Ga", "Ga", "Ga", "O", "O", "O", "O", "O", "O", "O", "O", "Ga", "Ga", "Ga", "Ga", "O", "O", "O", "Ga", "Ga", "O", "Ga", "Ga", "O", "O", "O", "O", "O", "O", "O", "O", "Y", "Y", "Y", "Y", "Y", "O", "Y", "O", "Ga", "Ga", "Ga", "Ga", "Ga", "Ga", "Y", "Y", "Y", "Y", "Y", "Y", "Ga", "Ga", "Ga", "Ga", "Ga", "Ga", "Y", "Y", "Y", "Y", "Y", "Y"], "cartesian_positions_angstrom": [[-3.818, -4.145, -15.536], [-3.884, -0.037, -15.131], [-4.523, -8.24, -14.895], [-2.323, -2.137, -15.15], [-2.889, -6.232, -14.665], [-2.998, -10.179, -14.257], [-0.197, -4.328, -13.518], [-0.375, -0.035, -13.395], [-5.48, -2.166, -13.386], [-5.522, -6.184, -12.737], [-2.185, -4.181, -12.426], [-5.632, -10.572, -12.29], [-2.354, -0.53, -12.369], [-2.596, -7.668, -12.274], [-3.662, -2.425, -11.987], [-0.904, -8.811, -11.757], [-0.913, -2.273, -11.795], [-3.892, -5.848, -11.25], [-1.118, -5.977, -11.289], [-4.37, -11.988, -10.878], [-1.357, -11.819, -10.712], [-4.314, -8.758, -10.301], [-3.599, -2.7, -10.126], [-0.514, -2.752, -10.061], [-2.045, -3.845, -10.033], [-1.263, -9.085, -9.934], [-5.061, -3.803, -9.973], [-5.742, -9.962, -9.789], [-2.885, -9.83, -9.591], [-4.568, -5.635, -9.472], [-5.934, -11.841, -9.499], [-2.98, -11.698, -9.493], [-1.566, -5.688, -9.468], [-3.068, -1.4, -8.95], [-1.512, -7.547, -8.881], [-4.593, -7.499, -8.83], [-0.03, -1.426, -8.893], [-0.057, -5.476, -8.247], [-3.064, -5.502, -8.217], [-4.53, -11.684, -8.087], [-1.502, -11.66, -8.073], [-3.079, -7.432, -7.401], [-6.091, -7.411, -7.41], [-1.486, -1.243, -7.406], [-4.516, -1.273, -7.398], [-1.486, -3.203, -7.313], [-4.517, -3.217, -7.284], [-0.052, -9.314, -7.159], [-3.079, -9.294, -7.032], [-6.049, -4.149, -6.83], [-2.996, -4.151, -6.822], [-4.605, -10.299, -6.802], [-1.563, -10.312, -6.771], [-4.588, -6.99, -6.276], [-3.004, -1.0, -6.289], [-1.542, -7.008, -6.295], [0.035, -0.997, -6.287], [-4.571, -10.797, -5.054], [-3.03, -4.62, -5.081], [-1.522, -10.81, -5.035], [0.003, -4.614, -5.086], [-4.557, -7.505, -4.484], [-3.038, -1.377, -4.484], [-1.519, -7.505, -4.484], [0.0, -1.377, -4.484], [-4.557, -2.371, -4.196], [-3.038, -8.498, -4.196], [-1.519, -2.371, -4.196], [0.0, -8.498, -4.196], [-4.557, -4.28, -3.866], [-3.038, -10.408, -3.866], [-1.519, -4.28, -3.866], [0.0, -10.408, -3.866], [-4.557, -6.171, -3.178], [-3.038, -0.043, -3.178], [-1.519, -6.171, -3.178], [0.0, -0.043, -3.178], [-4.557, -10.242, -2.462], [-3.038, -4.115, -2.462], [-1.519, -10.242, -2.462], [0.0, -4.115, -2.462], [-4.557, -12.133, -1.775], [-3.038, -6.005, -1.775], [-1.519, -12.133, -1.775], [0.0, -6.005, -1.775], [-4.557, -1.787, -1.445], [-3.038, -7.915, -1.445], [-1.519, -1.787, -1.445], [0.0, -7.915, -1.445], [-4.557, -8.908, -1.156], [-3.038, -2.78, -1.156], [-1.519, -8.908, -1.156], [0.0, -2.78, -1.156], [-4.557, -5.652, -0.616], [-3.038, -11.78, -0.616], [-1.519, -5.652, -0.616], [0.0, -11.78, -0.616], [-4.557, -9.376, 0.616], [-3.038, -3.248, 0.616], [-1.519, -9.376, 0.616], [0.0, -3.248, 0.616], [-4.557, -6.119, 1.156], [-3.038, -12.247, 1.156], [-1.519, -6.119, 1.156], [0.0, -12.247, 1.156], [-4.557, -0.985, 1.445], [-3.038, -7.113, 1.445], [-1.519, -0.985, 1.445], [0.0, -7.113, 1.445], [-4.557, -2.894, 1.775], [-3.038, -9.022, 1.775], [-1.519, -2.894, 1.775], [0.0, -9.022, 1.775], [-4.557, -4.785, 2.462], [-3.038, -10.913, 2.462], [-1.519, -4.785, 2.462], [0.0, -10.913, 2.462], [-4.557, -8.857, 3.178], [-3.038, -2.729, 3.178], [-1.519, -8.857, 3.178], [0.0, -2.729, 3.178], [-4.557, -10.747, 3.866], [-3.038, -4.619, 3.866], [-1.519, -10.747, 3.866], [0.0, -4.619, 3.866], [-4.557, -0.401, 4.196], [-3.038, -6.529, 4.196], [-1.519, -0.401, 4.196], [0.0, -6.529, 4.196], [-4.557, -7.522, 4.484], [-3.038, -1.394, 4.484], [-1.519, -7.522, 4.484], [0.0, -1.394, 4.484], [-4.569, -4.258, 5.072], [-3.031, -10.374, 5.06], [-1.522, -4.259, 5.073], [0.006, -10.389, 5.069], [-4.58, -7.948, 6.29], [-2.993, -1.867, 6.281], [-1.557, -7.968, 6.276], [0.018, -1.836, 6.304], [-4.608, -4.759, 6.803], [-1.553, -4.752, 6.804], [-2.998, -10.822, 6.81], [-6.036, -10.85, 6.822], [-4.507, -11.841, 7.167], [-0.046, -5.718, 7.263], [-1.489, -11.815, 7.22], [-3.082, -5.7, 7.23], [-4.514, -1.478, 7.366], [-0.034, -7.684, 7.392], [-3.068, -7.65, 7.417], [-1.492, -1.456, 7.42], [-0.017, -9.514, 8.14], [-4.535, -3.358, 8.135], [-3.067, -9.508, 8.163], [-1.47, -3.394, 8.186], [-1.491, -7.485, 8.833], [-2.993, -1.381, 8.848], [-4.558, -7.489, 8.92], [-0.009, -1.308, 8.952], [-3.006, -3.334, 9.388], [-1.627, -9.29, 9.574], [-4.662, -9.388, 9.578], [-6.021, -3.161, 9.463], [-4.806, -11.284, 9.825], [-5.62, -4.994, 9.922], [-1.789, -11.206, 9.995], [-3.313, -0.022, 10.024], [-1.041, -6.098, 9.955], [-2.625, -5.157, 9.879], [-4.152, -6.148, 10.095], [-0.247, -12.222, 10.26], [-3.199, -9.077, 10.869], [-0.144, -9.227, 10.823], [-3.839, -3.012, 10.988], [-0.761, -3.013, 11.135], [-0.718, -6.667, 11.645], [-3.4, -0.216, 11.879], [-0.623, -0.198, 12.064], [-4.2, -6.308, 11.941], [-2.292, -10.528, 12.388], [-2.292, -2.083, 12.444], [-5.288, -4.081, 12.396], [-5.276, -8.278, 12.552], [-2.277, -6.378, 12.944], [-4.257, -10.21, 13.436], [-5.024, -0.179, 13.471], [-4.314, -2.396, 13.566], [-1.536, -4.311, 14.588], [-1.506, -8.392, 14.652], [-2.256, -0.198, 15.261], [0.063, -6.322, 15.163], [-0.704, -10.475, 15.583], [-0.699, -2.204, 15.373], [-3.724, -2.644, 15.726], [-3.239, -6.342, 16.341], [-3.753, -10.019, 15.709], [-0.361, -4.357, 17.392], [-0.332, -8.214, 17.475], [-0.104, -0.311, 17.328], [-3.319, -4.247, 18.397], [-3.368, -8.371, 18.512], [-3.243, -0.259, 17.973], [-1.795, -2.251, 18.886], [-1.908, -6.285, 19.246], [-1.793, -10.466, 18.726], [-4.772, -2.155, 19.876], [-5.044, -6.165, 19.903], [-4.806, -10.631, 19.75], [-1.494, -3.916, 21.494], [-1.407, -8.692, 21.296], [-1.874, -0.238, 21.047]]}, "structure_relaxed_in_r2scan": {"lattice_angstrom": [[-6.077, 0.0, 0.0], [0.0, -12.256, 0.0], [-0.889, -4.198, 37.229]], "species": ["Ga", "Ga", "Ga", "Ga", "Ga", "Ga", "O", "O", "Y", "Y", "Y", "Y", "Y", "Y", "O", "O", "O", "O", "O", "O", "O", "Ga", "Ga", "Ga", "O", "Ga", "O", "O", "O", "Ga", "Ga", "Ga", "Ga", "O", "O", "O", "O", "O", "O", "O", "O", "Ga", "Ga", "Ga", "Ga", "O", "O", "O", "O", "Ga", "Ga", "Ga", "Ga", "O", "O", "O", "O", "O", "O", "O", "O", "Ga", "Ga", "Ga", "Ga", "O", "O", "O", "O", "Ga", "Ga", "Ga", "Ga", "O", "O", "O", "O", "O", "O", "O", "O", "Ga", "Ga", "Ga", "Ga", "O", "O", "O", "O", "Ga", "Ga", "Ga", "Ga", "O", "O", "O", "O", "O", "O", "O", "O", "Ga", "Ga", "Ga", "Ga", "O", "O", "O", "O", "Ga", "Ga", "Ga", "Ga", "O", "O", "O", "O", "O", "O", "O", "O", "Ga", "Ga", "Ga", "Ga", "O", "O", "O", "O", "Ga", "Ga", "Ga", "Ga", "O", "O", "O", "O", "O", "O", "O", "O", "Ga", "Ga", "Ga", "Ga", "O", "O", "O", "O", "Ga", "Ga", "Ga", "Ga", "O", "O", "O", "O", "O", "O", "O", "O", "Ga", "Ga", "Ga", "Ga", "O", "O", "O", "Ga", "Ga", "O", "Ga", "Ga", "O", "O", "O", "O", "O", "O", "O", "O", "Y", "Y", "Y", "Y", "Y", "O", "Y", "O", "Ga", "Ga", "Ga", "Ga", "Ga", "Ga", "Y", "Y", "Y", "Y", "Y", "Y", "Ga", "Ga", "Ga", "Ga", "Ga", "Ga", "Y", "Y", "Y", "Y", "Y", "Y"], "cartesian_positions_angstrom": [[-3.819, -4.121, -15.349], [-3.864, -0.059, -15.16], [-4.442, -8.155, -14.906], [-2.373, -2.135, -14.986], [-2.782, -6.218, -14.664], [-2.976, -10.15, -14.264], [-0.206, -4.27, -13.562], [-0.393, 0.038, -13.435], [-5.444, -2.128, -13.421], [-5.524, -6.148, -12.861], [-2.145, -4.131, -12.468], [-5.592, -10.506, -12.411], [-2.311, -0.506, -12.412], [-2.603, -7.668, -12.282], [-3.625, -2.383, -11.93], [-0.889, -8.802, -11.75], [-0.827, -2.235, -11.777], [-3.915, -5.906, -11.249], [-1.102, -5.967, -11.311], [-4.395, -11.966, -10.84], [-1.388, -11.875, -10.658], [-4.318, -8.815, -10.268], [-3.513, -2.705, -10.11], [-0.42, -2.749, -10.082], [-1.968, -3.822, -10.012], [-1.266, -9.089, -9.96], [-4.98, -3.795, -9.899], [-5.767, -9.964, -9.73], [-2.868, -9.847, -9.546], [-4.558, -5.656, -9.497], [-5.908, -11.853, -9.55], [-2.965, -11.713, -9.491], [-1.543, -5.682, -9.499], [-3.082, -1.408, -8.881], [-1.513, -7.553, -8.866], [-4.586, -7.517, -8.799], [-0.028, -1.428, -8.852], [-0.052, -5.488, -8.231], [-3.053, -5.5, -8.219], [-4.534, -11.681, -8.065], [-1.519, -11.664, -8.028], [-3.075, -7.424, -7.419], [-6.088, -7.405, -7.418], [-1.496, -1.239, -7.405], [-4.528, -1.268, -7.398], [-1.493, -3.196, -7.229], [-4.526, -3.207, -7.186], [-0.052, -9.299, -7.079], [-3.084, -9.28, -6.975], [-6.054, -4.167, -6.83], [-3.003, -4.172, -6.825], [-4.605, -10.301, -6.811], [-1.57, -10.308, -6.775], [-4.583, -6.981, -6.256], [-3.017, -0.977, -6.262], [-1.542, -7.008, -6.279], [0.026, -0.974, -6.263], [-4.57, -10.775, -5.03], [-3.03, -4.617, -5.051], [-1.523, -10.784, -5.009], [0.001, -4.613, -5.054], [-4.557, -7.505, -4.484], [-3.038, -1.377, -4.484], [-1.519, -7.505, -4.484], [0.0, -1.377, -4.484], [-4.557, -2.371, -4.196], [-3.038, -8.498, -4.196], [-1.519, -2.371, -4.196], [0.0, -8.498, -4.196], [-4.557, -4.28, -3.866], [-3.038, -10.408, -3.866], [-1.519, -4.28, -3.866], [0.0, -10.408, -3.866], [-4.557, -6.171, -3.178], [-3.038, -0.043, -3.178], [-1.519, -6.171, -3.178], [0.0, -0.043, -3.178], [-4.557, -10.242, -2.462], [-3.038, -4.115, -2.462], [-1.519, -10.242, -2.462], [0.0, -4.115, -2.462], [-4.557, -12.133, -1.775], [-3.038, -6.005, -1.775], [-1.519, -12.133, -1.775], [0.0, -6.005, -1.775], [-4.557, -1.787, -1.445], [-3.038, -7.915, -1.445], [-1.519, -1.787, -1.445], [0.0, -7.915, -1.445], [-4.557, -8.908, -1.156], [-3.038, -2.78, -1.156], [-1.519, -8.908, -1.156], [0.0, -2.78, -1.156], [-4.557, -5.652, -0.616], [-3.038, -11.78, -0.616], [-1.519, -5.652, -0.616], [0.0, -11.78, -0.616], [-4.557, -9.376, 0.616], [-3.038, -3.248, 0.616], [-1.519, -9.376, 0.616], [0.0, -3.248, 0.616], [-4.557, -6.119, 1.156], [-3.038, -12.247, 1.156], [-1.519, -6.119, 1.156], [0.0, -12.247, 1.156], [-4.557, -0.985, 1.445], [-3.038, -7.113, 1.445], [-1.519, -0.985, 1.445], [0.0, -7.113, 1.445], [-4.557, -2.894, 1.775], [-3.038, -9.022, 1.775], [-1.519, -2.894, 1.775], [0.0, -9.022, 1.775], [-4.557, -4.785, 2.462], [-3.038, -10.913, 2.462], [-1.519, -4.785, 2.462], [0.0, -10.913, 2.462], [-4.557, -8.857, 3.178], [-3.038, -2.729, 3.178], [-1.519, -8.857, 3.178], [0.0, -2.729, 3.178], [-4.557, -10.747, 3.866], [-3.038, -4.619, 3.866], [-1.519, -10.747, 3.866], [0.0, -4.619, 3.866], [-4.557, -0.401, 4.196], [-3.038, -6.529, 4.196], [-1.519, -0.401, 4.196], [0.0, -6.529, 4.196], [-4.557, -7.522, 4.484], [-3.038, -1.394, 4.484], [-1.519, -7.522, 4.484], [0.0, -1.394, 4.484], [-4.562, -4.276, 5.035], [-3.032, -10.4, 5.029], [-1.522, -4.276, 5.027], [0.002, -10.41, 5.036], [-4.568, -7.995, 6.257], [-3.015, -1.864, 6.25], [-1.542, -8.011, 6.24], [0.016, -1.857, 6.261], [-4.585, -4.732, 6.817], [-1.543, -4.732, 6.804], [-3.012, -10.863, 6.803], [-6.052, -10.88, 6.815], [-4.526, -11.872, 7.077], [-0.026, -5.746, 7.102], [-1.501, -11.862, 7.149], [-3.063, -5.737, 7.114], [-4.534, -1.53, 7.401], [-0.019, -7.674, 7.385], [-3.057, -7.656, 7.406], [-1.498, -1.539, 7.419], [-0.017, -9.524, 8.097], [-4.528, -3.384, 8.106], [-3.063, -9.528, 8.115], [-1.505, -3.395, 8.093], [-1.518, -7.493, 8.765], [-3.043, -1.373, 8.813], [-4.57, -7.485, 8.874], [0.01, -1.323, 8.869], [-2.952, -3.257, 9.558], [-1.59, -9.303, 9.543], [-4.625, -9.391, 9.548], [-5.966, -3.158, 9.59], [-4.735, -11.29, 9.755], [-5.894, -5.06, 9.806], [-1.71, -11.222, 9.95], [-3.237, -0.012, 10.005], [-1.287, -6.116, 9.976], [-2.84, -5.16, 9.865], [-4.399, -6.091, 10.093], [-0.17, -12.236, 10.182], [-3.137, -9.1, 10.784], [-0.083, -9.255, 10.76], [-4.436, -3.052, 10.806], [-1.434, -2.869, 10.694], [-0.895, -6.849, 11.573], [-3.315, -0.217, 11.835], [-0.45, -0.294, 11.972], [-4.294, -6.327, 11.928], [-2.288, -10.484, 12.385], [-2.08, -1.941, 12.556], [-4.989, -4.07, 12.794], [-5.359, -8.279, 12.554], [-2.351, -6.418, 12.953], [-4.204, -10.174, 13.402], [-4.933, -0.167, 13.477], [-4.029, -2.323, 13.621], [-1.499, -4.282, 14.508], [-1.431, -8.378, 14.654], [-2.066, -0.12, 15.11], [0.041, -6.281, 15.127], [-0.552, -10.46, 15.492], [-0.553, -2.148, 15.267], [-3.564, -2.479, 15.918], [-3.268, -6.275, 16.358], [-3.643, -10.044, 15.748], [-0.431, -4.262, 17.388], [-0.425, -8.244, 17.487], [-0.2, -0.277, 17.364], [-3.384, -4.227, 18.416], [-3.4, -8.353, 18.383], [-3.346, -0.214, 18.193], [-1.88, -2.208, 19.029], [-1.937, -6.263, 19.172], [-1.904, -10.433, 18.921], [-4.863, -2.142, 20.002], [-5.078, -6.23, 19.996], [-4.912, -10.48, 19.859], [-1.747, -3.995, 21.524], [-1.667, -8.555, 21.345], [-2.051, -0.183, 21.168]]}}], "notes_on_the_results": {"notes": ["in cells 1, 2 and 3 one or more of the contact's atoms have at least four O neighbours, as in their oxide, which the mixed layer's thickness can miss; the barrier is that of this reacted interface", "at electron barriers under 0.31 eV the Fermi level is inside r²SCAN's own conduction band, whose electrons may hold the barrier up", "in 1 of its 3 cells the two crystals have mixed, so the interface isn't abrupt: the barrier there is that of the mixed layer found, and not of the contact's own crystal and face, and the interface energy includes the heat of that reaction, as far as this thin cell and short search let it go", "the search could add or remove atoms at the chemical potentials given, as if from a reservoir, and the interface energy includes what that gained; had the two crystals been their only source, with pure elements left over, the same cells would give −1.33 J/m², or less if those elements reacted in turn", "the valence edge is the highest level on the k-mesh, without spin–orbit coupling, so the gap and the hole barrier may be a little over this method's converged values"]}, "run_times": ["structure search with the learned potential PET-MAD, 3 runs (160 to 213 atoms): 814 to 1,210 s each on 16 vCPUs (AMD EPYC).", "r²SCAN relaxation, 3 runs (160 to 213 atoms): 202 to 438 s each on 16 vCPUs (AMD EPYC).", "r²SCAN single point (160 atoms): 696 s on 16 vCPUs (AMD EPYC).", "r²SCAN single point, 2 runs (208 to 213 atoms): 128 to 178 s each on 16 vCPUs (AMD EPYC, Intel Xeon)."]}